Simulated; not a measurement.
{"formula": "PbBrF", "space_group": "P4/nmm", "property": "shifts of the vibrations at Γ with pressure", "method": {"name": "harmonic modes at Γ, from force constants by perturbation theory in r²SCAN, in cells with 2% less and more volume, with the shape and atoms relaxed", "program": "The DFT code, with our own scripts for the modes and their slopes", "known_error": "In our tests on 14 insulators without moments, half of 62 measured slopes, all under 10 cm⁻¹ per GPa, were met within 0.4, and nine in ten within 1.1."}, "notes": ["A Grüneisen parameter is −d ln ν/d ln V, and a slope is that times the frequency over the bulk modulus, both at zero pressure and 0 K.", "Under 50 cm⁻¹ neither a Grüneisen parameter nor a slope counts as a value, since a small error in the forces can change them much.", "In our tests, two codes' Grüneisen parameters differed by up to 0.15 for lines above 170 cm⁻¹, and mostly by up to 0.4 for those from 90 to 150, and none under 90 was compared. For a line near 90 cm⁻¹ that pressure softens fast, they were −5.9 and −4.4.", "Polar modes are taken at their transverse frequencies.", "The vibrations are calculated without spin–orbit coupling, which can shift them with such heavy atoms.", "The remaining notes are on the crystal's structure and ground state.", "Without spin–orbit coupling, the gap in r²SCAN of a halide of Tl or Pb is typically about 10% too narrow.", "With spin–orbit coupling a gap in r²SCAN is usually too narrow, so it needn't be nearer the real one than the gap without."], "values": {"highest_mode_slope_cm-1_per_GPa": 0.1, "highest_mode_gruneisen_parameter": 0.02, "least_gruneisen_parameter_of_modes_from_50_cm-1": 0.02, "modes": [{"frequency_cm-1": 38, "symmetry": "Eg", "allowed_in": "Raman", "gruneisen_parameter": null, "slope_cm-1_per_GPa": null, "kinetic_energy_and_motion": "Pb 99%"}, {"frequency_cm-1": 48, "symmetry": "Eu", "allowed_in": "infrared", "gruneisen_parameter": null, "slope_cm-1_per_GPa": null, "kinetic_energy_and_motion": "Br 63%, Pb 32%"}, {"frequency_cm-1": 64, "symmetry": "A2u", "allowed_in": "infrared", "gruneisen_parameter": 0.1, "slope_cm-1_per_GPa": 0.3, "kinetic_energy_and_motion": "Br 69%, Pb 30%"}, {"frequency_cm-1": 87, "symmetry": "A1g", "allowed_in": "Raman", "gruneisen_parameter": 2.6, "slope_cm-1_per_GPa": 7.0, "kinetic_energy_and_motion": "Pb 53%, Br 47%"}, {"frequency_cm-1": 89, "symmetry": "Eg", "allowed_in": "Raman", "gruneisen_parameter": 3.9, "slope_cm-1_per_GPa": 10.4, "kinetic_energy_and_motion": "Br 99%"}, {"frequency_cm-1": 120, "symmetry": "A1g", "allowed_in": "Raman", "gruneisen_parameter": 0.4, "slope_cm-1_per_GPa": 1.4, "kinetic_energy_and_motion": "Br 53%, Pb 47%"}, {"frequency_cm-1": 154, "symmetry": "Eu", "allowed_in": "infrared", "gruneisen_parameter": 1.2, "slope_cm-1_per_GPa": 5.8, "kinetic_energy_and_motion": "F 89%"}, {"frequency_cm-1": 221, "symmetry": "B1g", "allowed_in": "Raman", "gruneisen_parameter": 0.81, "slope_cm-1_per_GPa": 5.5, "kinetic_energy_and_motion": "F 100%"}, {"frequency_cm-1": 222, "symmetry": "Eg", "allowed_in": "Raman", "gruneisen_parameter": 0.37, "slope_cm-1_per_GPa": 2.5, "kinetic_energy_and_motion": "F 99%"}, {"frequency_cm-1": 272, "symmetry": "A2u", "allowed_in": "infrared", "gruneisen_parameter": 0.02, "slope_cm-1_per_GPa": 0.1, "kinetic_energy_and_motion": "F 93%"}], "bulk_modulus_GPa": 33, "percent_change_of_axes_for_1_percent_of_volume": {"a": 0.01, "c": 0.97}}, "structure": {"origin_choice": 2, "cell": {"a": 4.177, "c": 7.746}, "sites": [["Pb", "2c", 0.25, 0.25, 0.1886], ["Br", "2c", 0.25, 0.25, 0.6535], ["F", "2a", 0.75, 0.25, 0]], "relaxed_in": "r²SCAN", "starting_structure": "a measured one from the Crystallography Open Database"}, "ground_state": {"method": "r²SCAN", "program": "dft", "energy_above_hull_meV_per_atom": 0, "magnetic_order": "none"}, "notes_on_the_results": {"notes": ["A separate calculation of its harmonic spectrum, by frozen waves, found no imaginary mode at its own wavevectors."]}, "run_times": {"this_property": ["r²SCAN relaxation in a fixed cell, 3 runs (6 atoms, 294 k-points): from 7 s (1 step) to 12 s (4 steps) on 4 vCPUs (AMD EPYC), summing to 30 s.", "r²SCAN relaxation in a fixed cell, 4 runs (6 atoms, 294 k-points): from 9 s (2 steps) to 19 s (4 steps) on 4 vCPUs (AMD EPYC), summing to 53 s.", "r²SCAN DFPT Γ-point phonons with their ground state, 3 runs (6 atoms, 100 k-points): 31 to 32 s each on 4 vCPUs (Intel Xeon), summing to 95 s.", "Together these used 12 vCPU-minutes."]}}